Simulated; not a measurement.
{"fragment": "Mo(H2O)N", "formula": "MoH2NO", "face": "β-Mo₂N(001)", "about": "Part of a network of reactions for the thermal atomic layer deposition of Mo2N on itself. The slab was cut from the crystal at rev-vdW-DF2's lattice (a = 4.244, c = 7.987 Å), and is 10.3 Å thick, with its lowest 67% of atoms held and Mo and N outermost. In rev-vdW-DF2 it had the lowest surface energy of 12 endings with the film's own formula, of 8 low-index faces that aren't polar, each in its smallest cell. In rev-vdW-DF2's tests of this slab with Cl, CO and an adatom, a finer k-mesh than the energies' moved an energy of adsorption by up to 0.03 eV (1.3%), a wider cell (where the site was the same) by 0.01 eV (0.4%), and more held layers by 0.01 eV (0.6%), where the percentages are of those energies' mean size. In rev-vdW-DF2 3.5% of the bulk crystal's phonon modes are imaginary, down to 125i cm⁻¹, so it may distort, though this slab didn't. By that functional's static energies this ending would take up more N wherever the film is stable, so a lone fragment here binds to a face that would probably be partly covered. Vibrations are taken on a rigid slab, so by the reduced mass the stretch of a bond to one of its N, other than H's, can be a quarter or more too low. The film is taken to be this form of the crystal, though it may grow in another, or be amorphous.", "method": "Plane-wave PAW DFT. rev-vdW-DF2 made the structures and vibrations, from starts that learned potentials proposed, and r²SCAN+rVV10, optB88-vdW and RPBE are single points on those structures. optB88-vdW is close kin to rev-vdW-DF2, so their agreement shows little, and RPBE has no dispersion, so it binds large fragments too weakly. A star marks what is adsorbed. Each fragment is alone in its cell on a clean face, where a film that grows is crowded and rough. Energies are electronic, with no zero-point energy unless they say so. The slab is Mo72N36, with its lowest 72 atoms held, in a cell of 1.08 nm² by 27.5 Å, with a dipole correction. Its k-mesh is 2×2 shifted for structures and 3×3 shifted for energies, which are extrapolated from a Gaussian smearing of 0.2 eV. Each energy had a search for lower electronic states. rev-vdW-DF2's also tested for a magnet, and the other methods have spin only where it found one. Free molecules and solids were relaxed in rev-vdW-DF2 too, in cells and meshes of their own, and each method has one cutoff for them and the slab. Atoms count as bonded within 1.22 times the sum of their covalent radii plus 0.1 Å, and hollows of different stacking aren't told apart. Wavenumbers are with the slab held still, so by the reduced mass the stretch of a bond to one of its atoms is too low, by up to about half where that atom is much the lighter.", "search": "The learned potential PET-MAD relaxed 112 starts, which were made by docking it at random sites. It then tried 64 changes to the lowest. Another learned potential relaxed 144 more starts. DFT relaxed 5 of the proposed structures.", "known_errors": ["Against 9 binding energies of H, O and small molecules on Ru, Rh and Ir, derived from measurements, the mean absolute error was 0.33 eV (29% of the mean size) in rev-vdW-DF2, 0.49 (43%) in r²SCAN+rVV10, 0.33 (29%) in optB88-vdW and 0.29 (25%) in RPBE. In rev-vdW-DF2, all of them were too strong. RPBE's error is mostly that of NH₃ and two alkanes, which it binds too weakly or not at all. In rev-vdW-DF2, 7 differences between them of over 0.2 eV (0.61 on average) were 25% off, and 100% had the right sign. So rev-vdW-DF2 missed our pass mark (0.2 eV and 25%, with differences under 50% off and 85% right in sign). Trends between faces are barely tested. No measured case had a halogen, a precursor or a large ligand, or was on Mo or a compound.", "In all 26 whole reactions that were checked against tabulated enthalpies (of metal halides, carbonyls and RuO₄), all four methods put the way from the gaseous precursor to the film too far uphill, by a mean 1.6 to 1.9 eV a molecule (47% to 57% of the mean size). Their spread doesn't show this error, and how it's shared among the steps is unknown.", "A random 75 early fragments were searched again, about three times as hard and from another seed. In rev-vdW-DF2 that found a state over 0.1 eV lower (3% of a mean formation energy) in 6 of them, by at most 0.8 eV. The larger ones among them had had about 50 to 65 starts on PET-MAD, where later ones have 112."], "first_starts_that_became_something_else_on_PET-MAD": {"MoN* + H2O*": 3, "Mo(H2O)* + N*": 2}, "formation_energy_eV": {"reaction": "Mo(solid) + NH3(g) + H2O(g) → Mo(H2O)N* + 1.5 H2(g)", "rev-vdW-DF2": 0.2, "r²SCAN+rVV10": 0.22, "optB88-vdW": 0.07, "RPBE": 1.04, "range": "0.97 eV, 254% of their mean size (0.15 eV without RPBE)", "signs": "agree"}, "in_rev-vdW-DF2": {"bonded": "Mo to 4 Mo; N to 2 Mo", "bonds_to_the_slab_Å": {"Mo1–Mo(s)": [2.43, 2.49, 3.01, 3.09], "N2–Mo(s)": [2.08, 2.1]}, "own_bonds_Å": {"Mo1–N2": 1.83, "Mo1–O3": 2.23, "O3–H4": 0.98, "O3–H5": 0.98}, "bader_charge_e": -0.38, "bader_charges_e": {"Mo1": 0.78, "N2": -1.17, "O3": -1.15, "H4": 0.57, "H5": 0.58}, "work_function_eV": {"clean": 4.15, "with_it": 3.82}, "d_band_centre_of_the_bonded_atoms_when_clean_eV": -0.3, "largest_move_of_a_slab_atom_Å": 0.21, "wavenumbers_cm-1": "61 81 132 154 174 181 329 348 437 522 530 726 1539 3492 3585", "poses_and_their_eV_above_it_on_the_structures_mesh": [["Mo to 4 Mo; N to 2 Mo", 0.0], ["Mo to 4 Mo; N to 1 Mo", 0.18]], "structure_Å": "Mo1 0.00 0.00 1.44; N2 1.83 0.02 1.34; O3 -1.41 -0.17 3.16; H4 -1.98 -0.94 2.90; H5 -2.00 0.61 3.11; Mo(s) 2.21 1.41 -0.20; Mo(s) -0.77 -1.50 -0.31; Mo(s) -0.73 1.70 -0.23; Mo(s) 2.14 -1.36 -0.18"}, "run_times": ["a search for a fragment's poses with the learned potential PET-MAD (113 atoms): 834 s on 16 vCPUs (AMD EPYC).", "relaxations with a learned potential, and not DFT (113 atoms): 21 s on one shared H100.", "rev-vdW-DF2 relaxation of a slab, 6 runs (108 to 113 atoms): 56 to 679 s each on 16 vCPUs (AMD EPYC, Intel Xeon).", "rev-vdW-DF2 single point on a slab, with a search for lower electronic states, 3 runs (108 to 113 atoms): 31 to 1,487 s each on 16 vCPUs (AMD EPYC, Intel Xeon).", "r²SCAN+rVV10 single point on a slab, with a search for lower electronic states, 2 runs (108 to 113 atoms): 227 to 1,169 s each on 16 vCPUs (AMD EPYC, Intel Xeon).", "optB88-vdW single point on a slab, with a search for lower electronic states, 2 runs (108 to 113 atoms): 94 to 95 s each on 16 vCPUs (AMD EPYC, Intel Xeon).", "RPBE single point on a slab, with a search for lower electronic states, 2 runs (108 to 113 atoms): 114 to 122 s each on 16 vCPUs (AMD EPYC, Intel Xeon).", "rev-vdW-DF2 force constants of an adsorbate by finite differences in the DFT code (113 atoms): 1,224 s on 16 vCPUs (Intel Xeon)."]}